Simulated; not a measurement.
{"formula": "Ta6RhIr", "space_group": "Pm-3", "property": "electron–phonon coupling and superconductivity", "method": {"name": "Harmonic phonons and their coupling to the electrons by linear response in r²SCAN, without spin–orbit coupling, and then the isotropic Eliashberg equations, with an assumed μ* of 0.13, the conventional value (arXiv:cond-mat/9604124), which we take at the phonons' root mean square energy", "program": "dft", "known_error": "In our tests on 39 superconductors it gave 0.3 to 5.5 times the measured transition temperature, and typically 1.3 times, on 20 its λ was typically 1.5 times the value inferred from experiment, and a few metals that hardly superconduct, or don't, got transitions of up to 12 K."}, "notes": ["The mesh of phonons stands for a supercell 15 Å wide. The electrons' smearing of 0.4 eV, with which the phonons were calculated, can hide a weak charge-density wave. For the sums over the Fermi surface, the phonons and their coupling were interpolated onto a much denser mesh.", "Spin–orbit coupling is left out, which may matter with Ta and Ir.", "A transition temperature of zero means that none was found down to 0.1 K."], "caution": "Some of these results are doubtful; see the notes after them.", "values": {"electron_phonon_coupling_lambda": 0.24, "lambda_by_the_element_that_moves": {"Ta": 0.18, "Rh": 0.03, "Ir": 0.04}, "three_lowest_branches_share_of_lambda_percent": 12, "most_strongly_coupled_share_of_the_zone_that_gives_half_of_lambda_percent": 48, "superconducting_temperature_K": 0.0, "superconducting_temperature_at_other_mu_star_K": {"0.10": 0, "0.16": 0}, "superconducting_temperature_anisotropic_K": 0.0, "sommerfeld_coefficient_with_phonon_enhancement_mJ_per_K2_per_mol_of_formula_units": 7.7, "states_of_both_spins_at_fermi_level_per_eV_per_atom": 0.33, "plasma_energy_eV": 3.8, "root_mean_square_fermi_speed_1e6_m_per_s": 0.53, "coupling_weighted_logarithmic_mean_phonon_energy_meV": 16, "coupling_weighted_root_mean_square_phonon_energy_meV": 17, "lambda_times_mean_square_phonon_energy_meV2": 71, "phonon_energy_below_which_half_of_lambda_lies_meV": 16, "highest_phonon_energy_meV": 34}, "structure": {"cell": {"a": 5.139}, "sites": [["Ta", "6f", 0.2503, 0, 0.5], ["Rh", "1a", 0, 0, 0], ["Ir", "1b", 0.5, 0.5, 0.5]], "relaxed_in": "r²SCAN", "starting_structure": "a calculated one from the Open Quantum Materials Database"}, "ground_state": {"method": "r²SCAN", "program": "dft", "energy_above_hull_meV_per_atom": 1, "magnetic_order": "none"}, "notes_on_the_results": {"notes": ["With an eighth of the points on the mesh for the Fermi surface, λ comes out 3% lower. The full mesh's density of states is within 3% of the converged one. The phonons' own mesh wasn't refined. The phonons were calculated directly at none of the wavevectors that would double the primitive cell, so an instability there could be missed."]}, "run_times": {"this_property": ["r²SCAN single point, 2 runs (8 atoms): 4 s (5×5×5 k-mesh) and 7 s (686 k-points) on 4 vCPUs (Intel Xeon).", "r²SCAN relaxation (8 atoms, 250 k-points, 2 steps): 6 s on 4 vCPUs (Intel Xeon).", "r²SCAN DFPT electron–phonon coupling with its ground state, Boltzmann resistivity and Eliashberg equations (8 atoms, 6×6×6 k-mesh, 3×3×3 q-mesh, 16×16×16 fine k- and q-mesh): 5.9 min on 60 vCPUs (Intel Xeon).", "Together these used 6.0 vCPU-hours."]}}